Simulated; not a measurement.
{"formula": "NaMgAsO4", "space_group": "I-4", "property": "refractive index and optical absorption", "method": {"name": "r²SCAN by independent particles, moved to HSE06's gap, without excitons, local fields, phonons or spin–orbit coupling", "program": "dft", "known_error": "In our tests on 54 crystals with direct gaps over 1.2 eV, it missed the refractive index measured below the gap by 3% on average, while Abbe numbers were about a quarter too high, and absorption near the edge was often only half the measured."}, "notes": ["The remaining notes are on the crystal's structure and ground state.", "The gap in r²SCAN is typically 20 to 30% too narrow, by our tests."], "caution": "The crystal's structure or ground state is in some doubt; see the notes after the results.", "values": {"refractive_index_at_long_wavelengths": 1.54, "electronic_permittivity": 2.38, "refractive_index_at_589_nm": 1.56, "refractive_index_at_589_nm_by_polarisation": {"across c": 1.56, "along c": 1.55}, "birefringence_at_long_wavelengths": 0.005, "birefringence_at_589_nm": 0.005, "abbe_number": 55, "onset_of_direct_absorption_at_1_per_μm_eV": 6.41, "onset_above_band_gap_eV": 0.57, "onset_of_direct_absorption_at_10_per_μm_eV": 6.79, "direct_absorption_at_589_nm_per_μm": 0, "efficiency_of_an_ideal_solar_cell_0.5_μm_thick_by_direct_absorption_percent": 0.0}, "structure": {"cell": {"a": 5.242, "c": 7.702}, "sites": [["Na", "2a", 0, 0, 0], ["Mg", "2b", 0, 0, 0.5], ["As", "2c", 0, 0.5, 0.25], ["O", "8g", 0.155, 0.2835, 0.373]], "relaxed_in": "r²SCAN", "starting_structure": "a calculated one from the Alexandria database"}, "ground_state": {"method": "r²SCAN", "program": "dft", "energy_above_hull_meV_per_atom": 45, "magnetic_order": "none"}, "notes_on_the_results": {"notes": ["Every transition is moved up by 1.19 eV, which makes the least direct gap 6.05 eV, as in HSE06. The band gap in HSE06 is 5.84 eV, and without phonons nothing is absorbed between the two.", "The transition across r²SCAN's least direct gap, at Γ, is weak: its Kane energy 2|p|²/m is 0.23 eV, as a mean over polarisations (0.35 across c and 0.00 along c). That is summed over the 2 transitions within about 0.03 eV of the lowest. The first transition at that point whose mean Kane energy is 1 eV or more lies 0.36 eV higher.", "Direct absorption that is under 1 per μm, but can still matter in a thick piece, begins at the least direct gap of 6.05 eV.", "Some polarisation reaches 1 per μm at 6.40 eV, and at 6.51 eV all of them do, a spread of 0.11 eV. By axis, it is first reached at 6.51 eV across c and 6.40 eV along c.", "Up to 13 eV, the mean ε₂, smoothed by 0.1 eV, has peaks of 1.7 at 8.9 eV, 2.4 at 10.8 eV and 2.8 at 12.0 eV.", "The onsets share the error of HSE06's gap. In our tests on crystals other than halides to which it gave 4 to 6 eV, HSE06 missed 14 measured band gaps by 0.4 eV on average, nearly always too narrow, and 28 edges of absorption by as much, either way.", "The remaining notes are on the crystal's structure and ground state.", "The crystal lies 45 meV per atom above another structure of this formula, one built by analogy with a form of NaCdAsO₄, in space group Pnma."]}, "run_times": {"this_property": ["HSE06 single point with band energies (7 atoms, 4×4×4 k-mesh, bands at 1 k-point): 9 s on 16 vCPUs (Intel Xeon).", "r²SCAN single point with independent-particle optics (7 atoms, 144 k-points, 36-point k-mesh for the optics, 52 bands, k·p interpolation between the k-points): 29 s on 4 vCPUs (Intel Xeon).", "r²SCAN single point with independent-particle optics (7 atoms, 144 k-points, 1 k-point for the optics, 15 empty bands): 10 s on 4 vCPUs (Intel Xeon).", "Together these used 5.0 vCPU-minutes."]}}